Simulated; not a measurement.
{"material": "amorphous P₀.₉Si₀.₁O₂.₄₅ on Si", "family": "amorphous insulators on silicon, germanium and other cubic channels", "design": {"channel": "Si", "host": "P", "guest": "Si", "share": 0.1, "nitrogen": 0}, "what": "one cell of amorphous P₀.₉Si₀.₁O₂.₄₅", "formula": "O76P28Si3", "method": "Quenched from the melt with the learned potential PET-MAD, which also gave the vibrations, and relaxed with its cell in r²SCAN (our DFT code). The gap with vibrations is from one snapshot, so its difference from the gap at rest is noisy. A gap is at Γ. It passes over one filled level for every 20 anions, and up to as many empty ones that are spread over fewer than ten atoms. The optical permittivity is from r²SCAN in VASP.", "check_against_measurements": {"summary": "This method failed its check, against internal photoemission from one group on 12 channels and photoemission from seven groups on silicon. Between channels, a change in the insulator's conduction edge over the channel's valence edge was 0.68 eV off (root mean square), where 0.5 was allowed and predicting no change gives 0.70. A change of insulator was 0.69 eV off for electrons, against 0.64, and 0.87 for holes, against 0.92. Without silica, both were about twice as far off as predicting no change. Against internal photoemission, the conduction edges of insulators other than silica lay 0.5 eV too low on silicon, on average, and 0.5 eV too high on germanium. Barriers for holes were 0.7 eV too high on average, and Al₂O₃'s and HfO₂'s on silicon 0.9 to 2.3 eV too high. Nine of the alloy channels weren't compared, SiGe among them. The channel's gap, which the barrier for electrons subtracts, is unchecked, as are the density, the permittivity and the bonds.", "properties": {}}, "caveats": ["By our own rule, a cell is partly crystallised if its cations' strongest Bragg peak is over half a perfect crystal's. Glassy ones have 0.15 to 0.4 of it, and some lie between.", "The hybrid's gaps of these glasses can miss those of real films by about 2 eV either way. Silica's is 9.9 eV against a measured 8.9 (Afanas'ev and Stesmans, 2000)."], "quench_ps": 14.4, "partly_crystallised": false, "density_g_cm3": 2.032, "optical_permittivity_zz": 2.063, "gap_ev": {"r2scan": 5.263, "hse06": 6.428, "dielectric_dependent_pbe0": 9.789, "dielectric_dependent_pbe0_with_vibrations": 9.056}, "cations": {"P": {"anions_around": 4.036, "median_bond_angstrom": 1.578}, "Si": {"anions_around": 4.0, "median_bond_angstrom": 1.619}}, "largest_force_left_ev_angstrom": 0.112, "structure_from_learned_potential": {"lattice_angstrom": [[12.573, 0.0, 0.0], [0.0, 12.573, 0.0], [0.0, 0.0, 12.573]], "sites_fractional": [["P", 0.3986, 0.7942, 0.577], ["O", 0.9493, 0.4375, 0.7987], ["O", 0.321, 0.4044, 0.1418], ["P", 0.2512, 0.2349, 0.5175], ["O", 0.6217, 0.7036, 0.9754], ["O", 0.8654, 0.2145, 0.9924], ["O", 0.9934, 0.2742, 0.6871], ["O", 0.2052, 0.0111, 0.0825], ["O", 0.2827, 0.8247, 0.6195], ["O", 0.009, 0.5918, 0.9121], ["O", 0.0133, 0.1136, 0.0093], ["O", 0.1789, 0.1324, 0.5324], ["O", 0.4372, 0.2068, 0.967], ["O", 0.0128, 0.6156, 0.7235], ["Si", 0.4561, 0.1764, 0.0946], ["P", 0.4219, 0.5656, 0.5267], ["O", 0.2736, 0.2637, 0.6404], ["O", 0.0885, 0.3189, 0.286], ["P", 0.6986, 0.4828, 0.1861], ["P", 0.1261, 0.0671, 0.6272], ["O", 0.8198, 0.1735, 0.6397], ["P", 0.8068, 0.4407, 0.3783], ["P", 0.2449, 0.078, 0.1849], ["O", 0.4381, 0.6046, 0.0048], ["O", 0.1917, 0.9172, 0.9004], ["O", 0.5998, 0.5443, 0.2522], ["O", 0.6007, 0.1973, 0.3135], ["P", 0.1708, 0.8327, 0.5616], ["O", 0.1913, 0.557, 0.9926], ["O", 0.2446, 0.7515, 0.0669], ["O", 0.0703, 0.6379, 0.0971], ["O", 0.6774, 0.0781, 0.9491], ["P", 0.5148, 0.6705, 0.9468], ["P", 0.7902, 0.0331, 0.1947], ["O", 0.521, 0.6273, 0.8185], ["O", 0.326, 0.6086, 0.7459], ["O", 0.1325, 0.9511, 0.5831], ["O", 0.4343, 0.3707, 0.7109], ["O", 0.1012, 0.7668, 0.6434], ["P", 0.0593, 0.2016, 0.2584], ["P", 0.5757, 0.2928, 0.256], ["O", 0.1715, 0.0897, 0.7311], ["P", 0.9247, 0.1664, 0.6842], ["P", 0.6272, 0.019, 0.0342], ["P", 0.3568, 0.2882, 0.7278], ["O", 0.8812, 0.3515, 0.3684], ["O", 0.3695, 0.9423, 0.0077], ["P", 0.5112, 0.5029, 0.3239], ["O", 0.972, 0.219, 0.1695], ["O", 0.7964, 0.4999, 0.2568], ["Si", 0.967, 0.1843, 0.9119], ["P", 0.4372, 0.6355, 0.7311], ["P", 0.3559, 0.1809, 0.8799], ["O", 0.2418, 0.4483, 0.3235], ["P", 0.9367, 0.563, 0.8101], ["O", 0.407, 0.1701, 0.7663], ["O", 0.4459, 0.7846, 0.9123], ["O", 0.5144, 0.556, 0.4344], ["O", 0.3797, 0.6838, 0.5115], ["O", 0.7006, 0.9738, 0.1253], ["O", 0.7917, 0.9983, 0.3035], ["O", 0.8282, 0.5982, 0.8145], ["O", 0.4617, 0.9749, 0.8342], ["O", 0.0643, 0.4907, 0.4113], ["O", 0.0138, 0.6368, 0.5263], ["O", 0.1602, 0.1706, 0.1854], ["O", 0.3435, 0.221, 0.4505], ["O", 0.5404, 0.0818, 0.1006], ["O", 0.4909, 0.5714, 0.6303], ["P", 0.2548, 0.9784, 0.9733], ["O", 0.003, 0.0905, 0.6175], ["O", 0.9652, 0.4483, 0.5843], ["O", 0.1423, 0.4018, 0.7446], ["O", 0.3426, 0.4832, 0.5134], ["O", 0.4514, 0.8757, 0.5166], ["O", 0.2413, 0.5894, 0.1879], ["O", 0.1682, 0.8005, 0.4514], ["O", 0.9331, 0.1246, 0.8027], ["O", 0.2768, 0.0993, 0.9203], ["O", 0.7905, 0.1542, 0.1572], ["O", 0.8965, 0.7638, 0.6376], ["O", 0.6682, 0.3604, 0.2073], ["O", 0.0254, 0.4385, 0.0466], ["O", 0.8993, 0.0198, 0.1235], ["O", 0.0404, 0.2843, 0.8763], ["P", 0.0634, 0.5415, 0.0117], ["P", 0.4638, 0.9036, 0.9257], ["O", 0.6972, 0.4374, 0.4193], ["O", 0.036, 0.1285, 0.3438], ["O", 0.8723, 0.543, 0.4293], ["O", 0.2599, 0.0157, 0.2797], ["P", 0.1994, 0.6476, 0.0833], ["O", 0.2945, 0.2851, 0.8437], ["P", 0.041, 0.3544, 0.7719], ["P", 0.9086, 0.1441, 0.0892], ["O", 0.1698, 0.3224, 0.4829], ["P", 0.3009, 0.4847, 0.2218], ["O", 0.7007, 0.5138, 0.0763], ["O", 0.3429, 0.1413, 0.1402], ["O", 0.4047, 0.5411, 0.2741], ["O", 0.5073, 0.3802, 0.3249], ["P", 0.9753, 0.52, 0.4946], ["O", 0.5631, 0.9148, 0.0028], ["O", 0.5014, 0.2792, 0.1555], ["Si", 0.1388, 0.3926, 0.3783], ["P", 0.9927, 0.7017, 0.6325], ["O", 0.4537, 0.7552, 0.6826]]}, "structure_after_r2scan": {"lattice_angstrom": [[12.148, 0.272, 0.765], [0.272, 12.503, 0.189], [0.765, 0.189, 11.718]], "sites_fractional": [["P", 0.3949, 0.8308, 0.5648], ["O", 0.9487, 0.4431, 0.828], ["O", 0.3269, 0.4397, 0.0876], ["P", 0.256, 0.2127, 0.5016], ["O", 0.553, 0.5877, 0.9964], ["O", 0.8522, 0.2225, 0.0411], ["O", 0.9968, 0.2904, 0.6923], ["O", 0.2329, 0.0027, 0.0576], ["O", 0.2677, 0.8648, 0.5984], ["O", 0.9651, 0.605, 0.9412], ["O", 0.9904, 0.0944, 0.017], ["O", 0.1758, 0.1189, 0.5364], ["O", 0.4892, 0.1923, 0.9411], ["O", 0.0063, 0.6189, 0.7325], ["Si", 0.4823, 0.1662, 0.0826], ["P", 0.3959, 0.6062, 0.4975], ["O", 0.3042, 0.221, 0.6223], ["O", 0.0986, 0.2996, 0.2943], ["P", 0.725, 0.4612, 0.1624], ["P", 0.0929, 0.0683, 0.6377], ["O", 0.8012, 0.2392, 0.6483], ["P", 0.8022, 0.4391, 0.3814], ["P", 0.2617, 0.0604, 0.1707], ["O", 0.3633, 0.6929, 0.9985], ["O", 0.2611, 0.8919, 0.872], ["O", 0.6145, 0.5371, 0.215], ["O", 0.5798, 0.2004, 0.3339], ["P", 0.1558, 0.8511, 0.545], ["O", 0.1637, 0.6058, 0.9892], ["O", 0.1655, 0.7874, 0.1102], ["O", 0.0283, 0.6303, 0.1363], ["O", 0.7583, 0.0301, 0.992], ["P", 0.4746, 0.6592, 0.9455], ["P", 0.7881, 0.0139, 0.2615], ["O", 0.4693, 0.6202, 0.8116], ["O", 0.2716, 0.6443, 0.7455], ["O", 0.0845, 0.9519, 0.5961], ["O", 0.4473, 0.365, 0.6341], ["O", 0.1046, 0.7572, 0.6248], ["P", 0.0617, 0.1839, 0.2776], ["P", 0.5722, 0.29, 0.2553], ["O", 0.1249, 0.0822, 0.7513], ["P", 0.9022, 0.2056, 0.6924], ["P", 0.6692, 0.9887, 0.073], ["P", 0.394, 0.2716, 0.6846], ["O", 0.8791, 0.3465, 0.3892], ["O", 0.4156, 0.9186, 0.0031], ["P", 0.5074, 0.5125, 0.2917], ["O", 0.9682, 0.2039, 0.1982], ["O", 0.8125, 0.481, 0.2417], ["Si", 0.9448, 0.1876, 0.9319], ["P", 0.3902, 0.6546, 0.7242], ["P", 0.4163, 0.1664, 0.8498], ["O", 0.2516, 0.4334, 0.2999], ["P", 0.9171, 0.567, 0.8278], ["O", 0.4746, 0.1666, 0.7223], ["O", 0.5389, 0.7734, 0.8976], ["O", 0.502, 0.5743, 0.4041], ["O", 0.3898, 0.7324, 0.4799], ["O", 0.7026, 0.9507, 0.1935], ["O", 0.7768, 0.9822, 0.3809], ["O", 0.8029, 0.5981, 0.8221], ["O", 0.5627, 0.9741, 0.846], ["O", 0.0617, 0.4813, 0.4153], ["O", 0.9965, 0.6423, 0.5187], ["O", 0.1607, 0.1426, 0.1835], ["O", 0.3356, 0.1937, 0.401], ["O", 0.5664, 0.0685, 0.1044], ["O", 0.4473, 0.5884, 0.6124], ["P", 0.3071, 0.9572, 0.9509], ["O", 0.9736, 0.1142, 0.6197], ["O", 0.9294, 0.4654, 0.6051], ["O", 0.1529, 0.3973, 0.7476], ["O", 0.2979, 0.5513, 0.4792], ["O", 0.4639, 0.9164, 0.519], ["O", 0.2206, 0.6027, 0.1925], ["O", 0.1626, 0.8369, 0.4231], ["O", 0.8892, 0.1588, 0.8195], ["O", 0.3436, 0.0727, 0.8835], ["O", 0.7763, 0.1346, 0.2119], ["O", 0.8921, 0.781, 0.6548], ["O", 0.6801, 0.3452, 0.1999], ["O", 0.0409, 0.4395, 0.0475], ["O", 0.9065, 0.0064, 0.1828], ["O", 0.0357, 0.2767, 0.8919], ["P", 0.0434, 0.554, 0.0267], ["P", 0.5368, 0.8894, 0.9322], ["O", 0.6827, 0.4455, 0.4206], ["O", 0.0388, 0.114, 0.3771], ["O", 0.8635, 0.5455, 0.4212], ["O", 0.2876, 0.9907, 0.2642], ["P", 0.1548, 0.6737, 0.1048], ["O", 0.3402, 0.268, 0.821], ["P", 0.0445, 0.3572, 0.7864], ["P", 0.8986, 0.131, 0.1268], ["O", 0.1808, 0.317, 0.4916], ["P", 0.2989, 0.4992, 0.1914], ["O", 0.7573, 0.4781, 0.0414], ["O", 0.3554, 0.138, 0.1174], ["O", 0.4057, 0.5537, 0.235], ["O", 0.4962, 0.3904, 0.3116], ["P", 0.9582, 0.5249, 0.4984], ["O", 0.6106, 0.8865, 0.0363], ["O", 0.5133, 0.2714, 0.1449], ["Si", 0.1449, 0.3826, 0.3775], ["P", 0.986, 0.7064, 0.635], ["O", 0.4272, 0.7734, 0.6789]]}, "run_times": ["r²SCAN and HSE06 on the channel's crystal in our DFT code (8 atoms): 26 s on 16 vCPUs (Intel Xeon).", "melt, quench and vibrations of the glass with PET-MAD, 6 runs (107 atoms): 1,215 to 2,774 s each on 4 vCPUs (AMD EPYC, Intel Xeon).", "r²SCAN relaxation of the glass in our DFT code, 6 runs (107 atoms): 667 to 1,378 s each on 16 vCPUs (AMD EPYC, Intel Xeon).", "levels of the glass in our DFT code, once with HSE06 and twice with dielectric-dependent PBE0, 6 runs (107 atoms): 243 to 469 s each on 16 vCPUs (AMD EPYC, Intel Xeon).", "melt and quench of the insulator on the channel with PET-MAD, 10 runs (228 atoms): 528 to 1,552 s each on 16 vCPUs (AMD EPYC, Intel Xeon).", "r²SCAN relaxation of the stack in our DFT code, 10 runs (228 atoms): 185 to 656 s each on 16 vCPUs (AMD EPYC, Intel Xeon)."]}